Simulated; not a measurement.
{"formula": "Ba5P5Br3", "space_group": "C2/m", "property": "electric field gradients and quadrupole couplings", "method": {"name": "r²SCAN+rVV10", "program": "dft", "known_error": "In our tests on 74 crystals, 83 quadrupole couplings of various elements lay typically 10% from the measured ones, and within 25% four times in five, though small ones can be far off."}, "notes": ["The gradients are for atoms at rest. Vzz is the tensor's principal value of largest size. A coupling is the size of eQVzz/h, for the isotope's tabulated quadrupole moment Q (Stone, IAEA, INDC(NDS)-0833, 2021). A site's number counts its element's sites in the structure's order."], "structure": {"cell": {"a": 41.592, "b": 4.472, "c": 9.114, "beta": 90.14}, "sites": [["Ba", "4i", 0.0447, 0, 0.3434], ["Ba", "4i", 0.0573, 0, 0.8082], ["Ba", "4i", 0.2586, 0, 0.2363], ["Ba", "4i", 0.3439, 0, 0.9414], ["Ba", "4i", 0.3597, 0, 0.4229], ["P", "4i", 0.1293, 0, 0.8291], ["P", "4i", 0.1802, 0, 0.7825], ["P", "4i", 0.2095, 0, 0.9765], ["P", "4i", 0.4352, 0, 0.4356], ["P", "4i", 0.4863, 0, 0.3919], ["Br", "4i", 0.1269, 0, 0.3052], ["Br", "4i", 0.2892, 0, 0.6014], ["Br", "4i", 0.446, 0, 0.9255]], "relaxed_in": "r²SCAN+rVV10", "starting_structure": "a guess, made by putting other elements into another crystal's structure, and relaxing or resizing it with learned potentials"}, "values": {"sites": {"Ba1": {"Vzz_1e21_V_per_m2": -4.25, "asymmetry": 0.8, "isotope": "137Ba", "quadrupole_coupling_size_MHz": 24.3, "highest_NQR_line_MHz": 13.4}, "Ba2": {"Vzz_1e21_V_per_m2": 5.44, "asymmetry": 0.04, "isotope": "137Ba", "quadrupole_coupling_size_MHz": 31.1, "highest_NQR_line_MHz": 15.5}, "Ba3": {"Vzz_1e21_V_per_m2": -3.15, "asymmetry": 0.47, "isotope": "137Ba", "quadrupole_coupling_size_MHz": 18.0, "highest_NQR_line_MHz": 9.32}, "Ba4": {"Vzz_1e21_V_per_m2": -5.36, "asymmetry": 0.67, "isotope": "137Ba", "quadrupole_coupling_size_MHz": 30.6, "highest_NQR_line_MHz": 16.4}, "Ba5": {"Vzz_1e21_V_per_m2": -2.75, "asymmetry": 0.18, "isotope": "137Ba", "quadrupole_coupling_size_MHz": 15.7, "highest_NQR_line_MHz": 7.9}, "P1": {"Vzz_1e21_V_per_m2": 7.01, "asymmetry": 0.72}, "P2": {"Vzz_1e21_V_per_m2": 5.07, "asymmetry": 0.1}, "P3": {"Vzz_1e21_V_per_m2": 7.46, "asymmetry": 0.76}, "P4": {"Vzz_1e21_V_per_m2": 10.3, "asymmetry": 0.13}, "P5": {"Vzz_1e21_V_per_m2": 6.92, "asymmetry": 0.78}, "Br1": {"Vzz_1e21_V_per_m2": -2.49, "asymmetry": 0.52, "Vzz_axis": "at 73° to its shortest bond (to Ba)", "isotope": "79Br", "quadrupole_coupling_size_MHz": 18.6, "highest_NQR_line_MHz": 9.69}, "Br2": {"Vzz_1e21_V_per_m2": -4.83, "asymmetry": 0.31, "Vzz_axis": "along b", "isotope": "79Br", "quadrupole_coupling_size_MHz": 36.0, "highest_NQR_line_MHz": 18.3}, "Br3": {"Vzz_1e21_V_per_m2": -4.75, "asymmetry": 0.39, "Vzz_axis": "at 81° to its shortest bond (to Ba)", "isotope": "79Br", "quadrupole_coupling_size_MHz": 35.5, "highest_NQR_line_MHz": 18.2}}}, "ground_state": {"method": "r²SCAN+rVV10", "program": "dft", "energy_above_hull_meV_per_atom": 5, "magnetic_order": "none"}, "notes_on_the_results": {"notes": ["By Löwdin's projections, Br1's p orbital along the axis of Vzz holds 1.83 electrons, and the two across it 1.80 each on average; Br2's p orbital along the axis of Vzz holds 1.84 electrons, and the two across it 1.80 each on average; Br3's p orbital along the axis of Vzz holds 1.86 electrons, and the two across it 1.79 each on average. These counts move charge from anions to cations, so they compare only between sites with like neighbours, and to about 0.03 electron. In our tests an imbalance of under 0.2 electron followed the gradient poorly.", "At Ba1, Ba2, Ba3, Ba4, Ba5, P1, P2, P3, P4 and P5, a coarser mesh of k-points may change the gradient by up to a quarter, or by 0.04 × 10²¹ V/m² where it is small."]}, "run_times": {"this_property": ["r²SCAN+rVV10 single point with electric field gradients, 2 runs (26 atoms): 28 s (75 k-points) and 52 s (144 k-points) on 16 vCPUs (Intel Xeon).", "r²SCAN+rVV10 single point (26 atoms, 144 k-points): 1.7 min on 16 vCPUs (Intel Xeon).", "Together these used 48 vCPU-minutes."]}}